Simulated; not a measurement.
{"formula": "K2PbGeBr6", "space_group": "R3", "property": "refractive index and optical absorption", "method": {"name": "r²SCAN+rVV10 by independent particles, moved to HSE06's gap, without excitons, local fields, phonons or spin–orbit coupling", "program": "dft", "known_error": "In our tests on 54 crystals with direct gaps over 1.2 eV, it missed the refractive index measured below the gap by 3% on average, while Abbe numbers were about a quarter too high, and absorption near the edge was often only half the measured."}, "notes": ["If p, d or f levels of Pb form a band edge, spin–orbit coupling mixes them, which can shrink the spread between polarisations.", "The onsets share the error of HSE06's gap. In our tests on 56 compounds of Tl, Pb or Bi, HSE06 without spin–orbit coupling missed the measured gap by 0.5 eV on average, and was usually too wide.", "If this is a halide perovskite, its gap with the coupling is far too narrow: in our tests by 0.5 eV with germanium, and in static cubic cells by 1.1 to 2.1 with tin and 1.5 with lead.", "The remaining notes are on the crystal's structure and ground state.", "Without spin–orbit coupling, the gap in r²SCAN+rVV10 of a halide of Tl or Pb is typically about 10% too narrow.", "With spin–orbit coupling a gap in r²SCAN+rVV10 is usually too narrow, so it needn't be nearer the real one than the gap without."], "caution": "Some of these results are doubtful; see the notes after them.", "structure": {"cell": {"a": 7.859, "c": 19.363}, "sites": [["K", "3a", 0, 0, 0], ["K", "3a", 0, 0, 0.4979], ["Pb", "3a", 0, 0, 0.2185], ["Ge", "3a", 0, 0, 0.7166], ["Br", "9b", 0.0035, 0.4055, 0.4594], ["Br", "9b", 0.0811, 0.7227, 0.2974]], "relaxed_in": "r²SCAN+rVV10", "starting_structure": "a calculated one from the Alexandria database"}, "values": {"refractive_index_at_long_wavelengths": 2.14, "electronic_permittivity": 4.57, "refractive_index_at_589_nm": 2.35, "refractive_index_at_589_nm_by_polarisation": {"across c": 2.36, "along c": 2.32}, "birefringence_at_long_wavelengths": 0.021, "birefringence_at_589_nm": 0.036, "abbe_number": null, "onset_of_direct_absorption_at_1_per_μm_eV": 2.41, "onset_above_band_gap_eV": 0.03, "onset_of_direct_absorption_at_10_per_μm_eV": 3.01, "direct_absorption_at_589_nm_per_μm": 0, "efficiency_of_an_ideal_solar_cell_0.5_μm_thick_by_direct_absorption_percent": 13.9}, "ground_state": {"method": "r²SCAN+rVV10", "program": "dft", "energy_above_hull_meV_per_atom": 51, "magnetic_order": "none"}, "notes_on_the_results": {"notes": ["Every transition is moved up by 0.35 eV, which makes the least direct gap 2.38 eV, as in HSE06. That is also its band gap.", "The transition across r²SCAN+rVV10's least direct gap, at Γ, is allowed: its Kane energy 2|p|²/m is 5.34 eV, as a mean over polarisations (8.0 across c and 0.00 along c). That is summed over the 2 transitions within about 0.03 eV of the lowest.", "Some polarisation reaches 1 per μm at 2.39 eV, and at 2.52 eV all of them do, a spread of 0.13 eV. By axis, it is first reached at 2.39 eV across c and 2.52 eV along c.", "Up to 9 eV, the mean ε₂, smoothed by 0.1 eV, has peaks of 4.7 at 3.8 eV and 6.3 at 5.0 eV.", "The mean index rises by 0.2715 from 656 to 486 nm, for an Abbe number of 5.0, which doesn't count, since the crystal absorbs at or near those wavelengths.", "Sunlight (AM1.5G) offers 7.8 mA/cm² above the band gap of 2.38 eV, of which a film 500 nm thick on a mirror, with no reflection at its front, absorbs 7.3. With only the radiative loss of a perfect absorber with that gap, a film's efficiency would be 13.9%.", "Spin–orbit coupling, which is left out, narrows the least direct gap by 0.74 eV, and may move the onsets by as much. The absorption at 589 nm could then be much stronger. A solar cell's efficiency could be far from this one."]}, "run_times": {"this_property": ["HSE06 single point with band energies (10 atoms, 3×3×3 k-mesh, bands at 1 k-point): 14 s on 16 vCPUs (Intel Xeon).", "r²SCAN+rVV10 single point with independent-particle optics (10 atoms, 4×4×4 k-mesh, 104 bands, k·p interpolation between the k-points): 53 s on 4 vCPUs (Intel Xeon).", "r²SCAN+rVV10 single point with independent-particle optics (10 atoms, 4×4×4 k-mesh, 1 k-point for the optics, 21 empty bands): 43 s on 4 vCPUs (Intel Xeon).", "Together these used 10 vCPU-minutes."]}}